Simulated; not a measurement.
{"formula": "Ag2SbS3", "space_group": "Immm", "property": "Mössbauer parameters", "of": {"nucleus": "121Sb"}, "method": {"name": "r²SCAN", "program": "dft", "known_error": "In our tests its isomer shifts missed 16 measured ones by 0.5 mm/s on average, and its quadrupole couplings missed 83 measured ones of various elements, three of them Sb's, by 10% in the median."}, "notes": ["The parameters are for atoms at rest. Velocities are for the γ ray of 37.13 keV. The coupling is eQVzz, for the ground level's tabulated quadrupole moment Q of −543 mb (Stone, IAEA, INDC(NDS)-0833, 2021).", "The isomer shift is against InSb, from the density at the nucleus by a straight line that is fitted to the measured shifts of 16 sites. In our tests that line put InSb itself at +0.47 mm/s, and not at zero. How well it ranks similar crystals hasn't been tested.", "Spin–orbit coupling is left out, which can move the gradients at and beside Sb. In our tests it moved some heavy elements' by next to nothing, and Bi's in Bi₂Se₃ by over half."], "structure": {"cell": {"a": 3.863, "b": 5.294, "c": 11.687}, "sites": [["Ag", "4i", 0, 0, 0.3343], ["Sb", "2a", 0, 0, 0], ["S", "2d", 0.5, 0, 0.5], ["S", "4j", 0.5, 0, 0.1626]], "relaxed_in": "r²SCAN", "starting_structure": "a calculated one from the Alexandria database"}, "values": {"sites": {"Sb": {"isomer_shift_mm_per_s": -5.48, "quadrupole_coupling_mm_per_s": 0.42, "Vzz_1e21_V_per_m2": -0.95, "asymmetry": 0.75, "Vzz_axis": "along a"}}}, "ground_state": {"method": "r²SCAN", "program": "dft", "energy_above_hull_meV_per_atom": 46, "magnetic_order": "none"}, "notes_on_the_results": {"notes": ["By Löwdin's projections, Sb's valence shell holds 1.80 s and 2.35 p electrons, of which the p orbital along the axis of Vzz holds 0.80 electrons, and the two across it 0.78 each on average. These counts move charge from anions to cations, so they compare only between sites with like neighbours, and to about 0.03 electron. In our tests an imbalance of under 0.2 electron followed the gradient poorly. In a few test crystals an s electron was worth about −19 mm/s of shift, and a p electron +1."]}, "run_times": {"this_property": ["r²SCAN single point with electric field gradients (6 atoms, 3,087 k-points): 15 s on 16 vCPUs (Intel Xeon).", "r²SCAN single point with electric field gradients (6 atoms, 1,536 k-points): 22 s on 4 vCPUs (Intel Xeon).", "r²SCAN single point (6 atoms, 960 k-points): 32 s on 4 vCPUs (Intel Xeon).", "Together these used 7.6 vCPU-minutes."]}}